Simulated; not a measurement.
{"formula": "V2CAs", "space_group": "P6_3/mmc", "property": "Bader charges", "method": {"name": "r²SCAN, with Bader's analysis of the density", "program": "our DFT code", "known_error": "In our tests on over 100 crystals, our DFT code's and VASP's mean charges of an element differed by 0.01 e in the median, and by about 0.3 e at most, in perchlorates, where our DFT code's match a calculation with all the electrons."}, "notes": ["A Bader charge is not an oxidation state: in a salt it's usually smaller, and in an alloy it also counts how the atoms share the space.", "Our own script averages the atoms' charges, and gives any maximum of the density on a bond between two like atoms of a non-metal or metalloid to those atoms.", "Electrons between the atoms, as in an electride, count as an atom's unless the density has a maximum there."], "structure": {"cell": {"a": 3.11, "c": 11.244}, "sites": [["V", "4f", "1/3", "2/3", 0.5915], ["C", "2a", 0, 0, 0], ["As", "2c", "1/3", "2/3", 0.25]], "relaxed_in": "r²SCAN", "starting_structure": "a calculated one from the Materials Project"}, "values": {"mean_charges_e": {"V": 1.35, "C": -1.77, "As": -0.94}, "mean_basin_volumes_Å3": {"V": 8.6, "C": 11.3, "As": 18.6}}, "ground_state": {"method": "r²SCAN", "program": "our DFT code", "energy_above_hull_meV_per_atom": 12, "magnetic_order": "none"}, "run_times": {"this_property": ["Our DFT code, r²SCAN single point with Bader charges (8 atoms, 1,280 k-points): 15 s on 4 vCPUs (AMD EPYC)."]}}